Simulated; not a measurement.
{"formula": "Ti2IBrCl2", "space_group": "Pmn2_1", "property": "magnetic ground state among collinear orders", "method": {"name": "r²SCAN+U+rVV10 (U = 1.4 eV on Ti)", "program": "dft", "known_error": "On oxides and halides with a U in our tests, it told rightly whether a magnet has a net moment or is an antiferromagnet in 158 of 184, missed measured ordered moments by 0.3 μB on average, and gave an order to 10 of 11 that really have none. Its competing phases and elements may have used any of our builds. Put on one zero, their energies agreed within 0.13 meV per atom in nine of ten, but about one magnetic run in fifty ended in another state."}, "notes": ["The moments are spins alone, and a site's is that within a sphere whose radius is about 0.4 of its atom's shortest bond.", "A label such as Ti1 counts that element's sites, in the structure's order.", "The values with spin–orbit coupling rest on a further run, with no atom moved and the spins started along c. All the others leave it out.", "In our tests on five chlorides and bromides, the gap in r²SCAN with a U was up to 1.5 eV too narrow."], "caution": "Some of these results are doubtful; see the notes after them.", "structure": {"cell": {"a": 3.887, "b": 6.658, "c": 13.015}, "sites": [["Ti", "2a", 0, -0.1167, -0.0021], ["Ti", "2a", 0, 0.6121, 0.5], ["I", "2a", 0, 0.9515, 0.639], ["Br", "2a", 0, 0.2813, 0.3785], ["Cl", "2a", 0, 0.219, 0.9003], ["Cl", "2a", 0, 0.5546, 0.0996]], "relaxed_in": "r²SCAN+U+rVV10 (U = 1.4 eV on Ti)", "starting_structure": "a calculated one from the Open Quantum Materials Database"}, "values": {"magnetic_order": "antiferromagnetic", "kind_of_order_is_decided_in_this_method": true, "net_moment_μB_per_formula_unit": 0.0, "site_moments_μB": {"Ti1": [1.54, -1.54], "Ti2": [1.57, -1.57]}, "with_spin_orbit": {"sizes_of_spin_moments_μB": {"Ti": 1.55}}, "without_it_on_the_same_k_points": {"sizes_of_spin_moments_μB": {"Ti": 1.55}}, "list_of_orders": [{"order": "the ground state's order (spins opposed in half of the Ti1–Ti2 pairs at 3.77 Å, all of the Ti1–Ti1 pairs at 6.52 Å, all of the Ti1–Ti2 pairs at 6.80 Å and all at 6.82 Å)", "energy_meV_per_magnetic_atom": -41}, {"order": "spins opposed in half of the Ti1–Ti2 pairs at 3.77 Å, all of the Ti1–Ti1 pairs at 6.52 Å, none of the Ti1–Ti2 pairs at 6.80 Å and all at 6.82 Å", "energy_meV_per_magnetic_atom": -41}, {"order": "spins opposed in half of the Ti1–Ti2 pairs at 3.77 Å, all of the Ti1–Ti1 pairs at 6.52 Å, all of the Ti1–Ti2 pairs at 6.80 Å and none at 6.82 Å", "energy_meV_per_magnetic_atom": -41}, {"order": "spins opposed in all of the Ti1–Ti2 pairs at 3.77 Å, none of the Ti1–Ti1 pairs at 6.52 Å, all of the Ti1–Ti2 pairs at 6.80 Å and all at 6.82 Å", "energy_meV_per_magnetic_atom": 0}]}, "ground_state": {"method": "r²SCAN+U+rVV10", "program": "dft", "energy_above_hull_meV_per_atom": 23}, "notes_on_the_results": {"notes": ["By their coarse meshes of k-points, the list's energies can be several meV off.", "The crystal's relaxation moved far from the starting structure.", "Spins are opposed in half of the Ti1–Ti2 pairs at 3.83 Å and in half at 3.88 Å.", "This is the lowest state found from 24 collinear starts. The list's distances and energies, per Ti, are from rougher runs with fewer k-points, on the structure relaxed from parallel spins. With the two compared states relaxed and with the full k-points, this state lies 51 meV per Ti below the state that parallel spins led to. Some spins of a parallel start turned over by themselves, so there is no relaxed parallel state to compare with. The list leaves out further states, from −41 up.", "In its magnetic order, a distortion strains the crystal by up to 0.2% and shifts atoms by up to 0.02 Å, which is averaged out in the structure that is given.", "The electrons with a U may settle in several states, and this is the lowest that a search found in this cell. A run that starts from free atoms' orbitals, with high parallel spins, ends instead in another insulating state. That lies 52 meV per atom above the lowest state that a search of the orbitals finds, with both on a starting guess that a learned potential had relaxed and DFT hadn't."]}}